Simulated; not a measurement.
{"formula": "C12H8B2Br2O2", "space_group": "P2_1/c", "property": "refractive index and optical absorption", "method": {"name": "r²SCAN+rVV10 by independent particles, moved to HSE06's gap, without excitons, local fields, phonons or spin–orbit coupling", "program": "dft", "known_error": "In our tests on three crystals of molecules or rare-gas atoms the refractive index was 6 to 9% too high, partly because their relaxed cells are denser than the measured ones."}, "notes": ["Local fields, which are strong in a molecule or a molecular ion, would lower the index most along its bonds, and can halve the birefringence, though they hardly changed a carbonate's.", "The onsets rest on HSE06's gap, which is too narrow in such crystals, and leave out excitons, which lower a real edge and so take back much of that error, or reverse it. In our two tests, that gap lay 0.3 and 0.4 eV above the measured edge of absorption.", "Coordinates of k are in the reciprocal axes of the conventional cell.", "The remaining notes are on the crystal's structure and ground state.", "In a crystal of molecules, the gap in r²SCAN+rVV10 was typically 35 to 45% narrower than by G₀W₀ in our tests."], "structure": {"cell": {"a": 8.937, "b": 3.848, "c": 17.956, "beta": 112.75}, "sites": [["C", "4e", 0.0578, 0.1716, 0.4138], ["C", "4e", 0.1004, 0.0908, 0.3492], ["C", "4e", 0.1708, 0.1712, 0.9817], ["C", "4e", 0.2561, 0.1657, 0.3548], ["C", "4e", 0.3274, 0.094, 0.9869], ["C", "4e", 0.3751, 0.1801, 0.9224], ["H", "4e", 0.0134, 0.5304, 0.7955], ["H", "4e", 0.064, 0.6143, 0.0902], ["H", "4e", 0.1383, 0.1054, 0.0322], ["H", "4e", 0.4501, 0.6823, 0.164], ["B", "4e", 0.4444, 0.5991, 0.5646], ["O", "4e", 0.3755, 0.6949, 0.6171], ["Br", "4e", 0.2951, 0.0421, 0.2598]], "relaxed_in": "r²SCAN+rVV10", "starting_structure": "a measured one from the Crystallography Open Database"}, "values": {"refractive_index_at_long_wavelengths": 1.91, "electronic_permittivity": 3.66, "refractive_index_at_589_nm": 1.98, "refractive_index_at_589_nm_by_polarisation": {"along b": 1.73, "at 53° from a": 2.07, "at 30° from c": 2.13}, "birefringence_at_long_wavelengths": 0.368, "birefringence_at_589_nm": 0.409, "abbe_number": 17, "onset_of_direct_absorption_at_1_per_μm_eV": 3.94, "onset_above_band_gap_eV": 0.48, "onset_of_direct_absorption_at_10_per_μm_eV": 3.97, "direct_absorption_at_589_nm_per_μm": 0, "efficiency_of_an_ideal_solar_cell_0.5_μm_thick_by_direct_absorption_percent": 0.0}, "ground_state": {"method": "r²SCAN+rVV10", "program": "dft", "energy_above_hull_meV_per_atom": 257, "magnetic_order": "none"}, "notes_on_the_results": {"notes": ["Every transition is moved up by 0.72 eV, which makes the least direct gap 3.94 eV, as in HSE06. The band gap in HSE06 is 3.46 eV, and without phonons nothing is absorbed between the two.", "The transition across r²SCAN+rVV10's least direct gap, at a point near k = (0.42, 0.47, −0.24), is weak: its Kane energy 2|p|²/m is 0.07 eV, as a mean over polarisations. Several states lie at each end, and the Kane energy is summed over those at one end. The first transition at that point whose mean Kane energy is 1 eV or more lies 0.05 eV higher. But absorption is strong just above that gap, so the transition across the least direct gap doesn't describe the edge.", "The polarisations' onsets lie close together: their spread, from where one reaches 1 per μm to where all do, is 0.06 eV.", "Up to 11 eV, the mean ε₂, smoothed by 0.1 eV, has 6 peaks, of which the lowest in energy and the most prominent are 4.0 at 4.1 eV, 7.3 at 5.1 eV, 3.9 at 5.8 eV and 2.8 at 8.1 eV."]}, "run_times": {"this_property": ["HSE06 single point with band energies (52 atoms, 18 k-points, bands at 7 k-points): 31 s on 32 vCPUs (AMD EPYC).", "r²SCAN+rVV10 single point with independent-particle optics (52 atoms, 36 k-points, 18-point k-mesh for the optics, 221 bands, k·p interpolation between the k-points): 30 s on 16 vCPUs (AMD EPYC).", "r²SCAN+rVV10 single point with independent-particle optics (52 atoms, 36 k-points, 1 k-point for the optics, 75 empty bands): 30 s on 16 vCPUs (AMD EPYC).", "Together these used 33 vCPU-minutes."]}}